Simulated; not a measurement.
{"formula": "Rb2ClF6", "space_group": "I4/mmm", "property": "refractive index and optical absorption", "method": {"name": "r²SCAN by independent particles, moved to HSE06's gap, without excitons, local fields, phonons or spin–orbit coupling", "program": "dft", "known_error": "We have no test on magnets, and in our tests on 54 other crystals with direct gaps over 1.2 eV, it missed the refractive index measured below the gap by 3% on average."}, "notes": ["In a magnet one shift for all transitions is crude, and those within an ion's own shell, which colour many such crystals, are missing. Local fields, which are strong in a molecule or a molecular ion, would lower the index most along its bonds, and can halve the birefringence.", "The onsets share the error of HSE06's gap. We have no test on such magnets, and in our tests on 44 magnetic insulators of 3d metals HSE06 missed the measured gap by 0.7 eV on average.", "The remaining notes are on the crystal's structure and ground state.", "r²SCAN can choose the wrong magnetic order, or give one to a crystal that really has none."], "caution": "The crystal's structure or ground state is in some doubt; see the notes after the results.", "values": {"refractive_index_at_long_wavelengths": 1.84, "electronic_permittivity": 3.45, "refractive_index_at_589_nm": 2.33, "refractive_index_at_589_nm_by_polarisation": {"across c": 1.63, "along c": 3.74}, "birefringence_at_long_wavelengths": 0.48, "birefringence_at_589_nm": 2.106, "abbe_number": null, "onset_of_direct_absorption_at_1_per_μm_eV": 2.06, "onset_above_band_gap_eV": 0.01, "onset_of_direct_absorption_at_10_per_μm_eV": 2.28, "direct_absorption_at_589_nm_per_μm": 2.4, "efficiency_of_an_ideal_solar_cell_0.5_μm_thick_by_direct_absorption_percent": 9.2}, "structure": {"cell": {"a": 5.73, "c": 9.629}, "sites": [["Rb", "4d", 0, 0.5, 0.25], ["Cl", "2a", 0, 0, 0], ["F", "4e", 0, 0, 0.242], ["F", "8h", 0.2212, 0.2212, 0]], "relaxed_in": "r²SCAN", "starting_structure": "a calculated one from the Alexandria database"}, "ground_state": {"method": "r²SCAN", "program": "dft", "energy_above_hull_meV_per_atom": 32, "magnetic_order": "antiferromagnetic", "kind_of_order_is_decided_in_this_method": false}, "notes_on_the_results": {"notes": ["Every transition is moved up by 0.77 eV, which makes the least direct gap 2.06 eV, as in HSE06. That is also its band gap, to within 0.02 eV.", "The transition across r²SCAN's least direct gap is forbidden or nearly so: its Kane energy 2|p|²/m is under 0.01 eV. No transition at that point up to 3.0 eV higher has a mean Kane energy of 1 eV.", "Up to 9 eV, the mean ε₂, smoothed by 0.1 eV, has 5 peaks, of which the lowest in energy and the most prominent are 11 at 2.3 eV, 3.1 at 5.7 eV, 3.4 at 6.6 eV and 5.1 at 8.6 eV.", "Light of 589 nm lies above the direct gap, so the index there is the real part of a complex one, which we haven't tested and which can change fast with the wavelength. The mean index doesn't rise from 656 nm to 486, where it is 2.18 and 1.16, so it has no Abbe number.", "The mean indices, the absorption, its onsets and the efficiency are from n and k averaged over the three principal polarisations, whose permittivities are the eigenvalues of the complex tensor. The electronic permittivity is the mean of those eigenvalues in the static limit, and so needn't be the mean index squared. At 589 nm the three polarisations have indices of 1.63, 1.63 and 3.74, and coefficients 4πk/λ of 2.0, 2.0 and 3.2 per μm. Where the polarisations differ much, a real film or powder can be far from their mean, depending on its grains' size and orientation.", "Sunlight (AM1.5G) offers 13.5 mA/cm² above the band gap of 2.05 eV, of which a film 500 nm thick on a mirror, with no reflection at its front, absorbs 5.8. With only the radiative loss of a perfect absorber with that gap, a film's efficiency would be 9.2%.", "At photon energies where a polarisation has a negative ε₁ and an ε₂ under 0.05, it reflects light and hardly absorbs it, so its k counts as zero in the absorption, the onsets and the efficiency. That holds for a uniform film, and for these smeared lines, which have no far tails. Lines with tails could absorb much of that light, and so could a film of very fine grains, unless all three ε₁ are negative. Counting that k would raise the efficiency from 9.2 to 17.2%. Part of the solar current comes from photon energies at which a polarisation has a negative ε₁, and a flat face would reflect over 90% of its light. Leaving those k out would lower the efficiency from 9.2 to 7.8%.", "The remaining notes are on the crystal's structure and ground state.", "The magnetic order is undecided, since the lowest states are too close to rank with confidence.", "The gap depends on the order: in r²SCAN and on the same k-points, another state, with a net moment of 1.0 μB per formula unit, has a gap that is 0.19 eV narrower.", "Where a spin is spread over several atoms, as here, the gap in r²SCAN was typically about half of HSE06's in our tests."]}, "run_times": {"this_property": ["HSE06 single point (18 atoms, 32 k-points, spin-polarised): 24 s on 16 vCPUs (Intel Xeon).", "r²SCAN single point with independent-particle optics (18 atoms, 128 k-points, 131 bands, k·p interpolation between the k-points, spin-polarised): 17 s on 16 vCPUs (AMD EPYC).", "r²SCAN single point with independent-particle optics (18 atoms, 128 k-points, 1 k-point for the optics, 25 empty bands, spin-polarised): 23 s on 16 vCPUs (Intel Xeon).", "Together these used 17 vCPU-minutes."]}}